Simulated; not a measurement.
{"material": "amorphous SiO₂/largely crystalline HfO₂ with an oxide layer of 75% Lu and 25% Ti", "family": "dipole layers between amorphous silica and largely crystalline hafnia", "design": {"dopant": "Lu", "codopant": "Ti", "share": 25}, "added_cations_1e14_per_cm2": {"Lu": 5.44, "Ti": 1.81}, "method": "Learned potentials made this structure. NEP89 quenched the two films, and PET-MAD relaxed them, and then, with every mass set to 25 u, melted the middle of the stack at 5000 K, held it at 3200 K for 4.5 ps, cooled it to 1400 K in 9 ps and then to 100 K, and relaxed it. r²SCAN at 500 eV (PAW, Γ point, dipole correction) then relaxed it for up to 12 steps, towards 0.12 eV/Å. Atoms tagged 0 stayed where the potentials put them, and those tagged 2 moved as one body. The undoped stacks' and crystalline oxides' values were calculated beforehand in the DFT code, with the same PAW files. A threshold shift is the vacuum step of a blank, which is the same stack with a layer of HfO₂, less this stack's.", "check_against_measurements": "This method missed its check: for six elements, differences between mean shifts were 0.32 V off, where 0.25 was allowed and predicting no change gives 0.44. That supports a large change's direction, and not its size. The other quantities are unchecked. No measured shift was compared for Lu. Measured with Ti alone, in other stacks: about +0.25 V for 1 nm of its oxide (Maeng et al., Applied Physics Letters 96, 082905, 2010).", "limits": "There is no silicon channel, gate metal or fixed charge, and the layer was put at the interface by hand. The potentials have no explicit long-range electrostatics. PET-MAD's energies favour large dipoles more than r²SCAN's do, so it probably exaggerates differences between layers. The slab's free faces can set its gap. The melt's height is fixed by an assumed volume for each oxide, which the added thickness mostly repeats.", "note": "This is one small glass. Its step scatters from glass to glass by 0.6 to 1.2 V, depending on the layer, so only the mean of many is a prediction. A state's shares are as the DFT code divides it among the atoms, and another division would give other shares.", "zero_of_the_shifts": "The blank only adds HfO₂ to HfO₂, which should shift nothing, yet its vacuum step lies 0.26 ± 0.05 V from that of the stack with no layer, for an unknown cause. So the zero of these shifts is unsure by about that much, and those from the blank were mostly more negative than the measured ones. This layer's mean shift is negative from the blank and positive from the stack with no layer, so the calculation doesn't show which way it moves a threshold.", "threshold_shift_of_all_cells_V": {"mean": -0.221, "standard_error": 0.071, "cells": 128, "mean_from_the_stack_with_no_layer": 0.044}, "r2SCAN": {"vacuum_step_hafnia_less_silica_eV": -1.476, "slab_gap_eV": 3.203, "highest_filled_state_shares": {"O": 0.96, "Si": 0.0, "Hf": 0.04, "Lu": 0.0, "Ti": 0.0}, "lowest_empty_state_shares": {"O": 0.2, "Si": 0.0, "Hf": 0.02, "Lu": 0.01, "Ti": 0.76}, "threshold_shift_V": 0.061, "largest_force_left_eV_per_angstrom": 0.082, "dopants": {"Lu": {"effective_coordination_number": 5.26, "oxygen_bond_angstrom": 2.194, "share_of_its_oxygens_on_Si": 0.3, "share_of_its_oxygens_on_Hf": 0.61}, "Ti": {"effective_coordination_number": 5.18, "oxygen_bond_angstrom": 1.911, "share_of_its_oxygens_on_Si": 0.44, "share_of_its_oxygens_on_Hf": 0.33}}, "Si_O_Si_bridges": 41, "oxygens_on_one_Si": 14, "O_O_bonds": 0}, "structure_from_the_learned_potentials": {"cell_angstrom": [10.5, 10.5, 29.0], "elements": "O O O O O Si Si O Si Si Si O Si Si O O O Si O Si Si O O Si Si Si O O O O O Si O O O O O O O O Si O O O Si O O O O O O O O Si O O O Si Si O Si Si Si O Si O Si O O O O O Hf O O O Hf O Hf O O O O O O O Hf O O O Hf Hf O O O O Hf O O O O O O Hf Hf O Hf O Hf O O Hf O O Hf Hf O O Hf O Hf O Hf O Hf O Hf O O Hf O Hf O O Hf O O O O O O O Hf Hf Lu Lu O O O O O O O Lu O Ti Lu O O Ti O Lu Lu O O", "tags": "101011000000111100101101001100010011001110100001010111001011010010110110211222221212112212212221212111111112222111222112211211122212121221211211111111111111111111111", "positions_angstrom": [[9.171, 7.788, 10.786], [6.463, 9.793, 5.272], [9.355, 5.948, 12.661], [7.145, 3.904, 5.653], [7.131, 3.472, 11.951], [9.32, 0.909, 9.083], [5.062, 9.721, 6.11], [4.737, 3.018, 6.196], [2.286, 0.317, 6.19], [1.471, 7.931, 7.458], [6.609, 5.971, 8.545], [3.157, 4.156, 7.926], [2.003, 7.17, 10.32], [9.752, 6.304, 11.147], [1.348, 8.006, 9.08], [2.254, 2.346, 15.262], [5.326, 6.929, 8.171], [5.747, 4.28, 6.388], [5.026, 3.864, 10.469], [3.699, 2.698, 7.386], [9.353, 9.304, 11.386], [0.52, 0.823, 14.113], [3.79, 0.089, 5.554], [0.68, 2.229, 14.887], [8.681, 3.822, 6.221], [6.807, 9.943, 8.539], [9.858, 10.269, 10.156], [3.528, 0.093, 13.904], [4.597, 8.189, 6.0], [6.177, 4.528, 7.938], [0.676, 4.201, 8.565], [4.059, 2.626, 10.088], [8.748, 3.639, 7.84], [8.982, 10.395, 5.333], [0.841, 6.508, 11.246], [6.768, 5.749, 10.156], [1.889, 9.407, 6.901], [8.011, 6.479, 7.824], [9.676, 2.343, 9.783], [7.683, 0.749, 8.995], [2.169, 4.414, 9.147], [4.516, 2.015, 8.604], [10.403, 2.114, 16.3], [9.978, 0.842, 7.549], [9.97, 1.032, 5.933], [5.452, 10.163, 7.649], [8.366, 7.775, 5.51], [2.519, 3.194, 10.143], [2.732, 6.909, 7.206], [10.172, 9.296, 12.82], [0.962, 0.732, 5.325], [0.096, 3.526, 14.124], [8.544, 0.098, 14.618], [10.03, 10.033, 14.311], [9.45, 2.54, 5.574], [2.49, 1.681, 7.063], [6.044, 7.923, 12.437], [7.912, 9.303, 5.851], [6.458, 9.194, 11.493], [6.43, 9.061, 9.859], [9.066, 6.73, 6.565], [6.213, 4.644, 11.228], [4.341, 6.862, 6.861], [4.889, 5.607, 5.956], [0.566, 1.961, 17.789], [9.337, 5.275, 5.883], [9.71, 3.832, 9.131], [5.281, 10.155, 12.023], [0.046, 7.358, 6.895], [2.668, 5.821, 9.726], [9.364, 5.052, 10.163], [7.828, 9.237, 7.485], [9.589, 9.383, 22.188], [9.557, 7.628, 17.99], [4.012, 6.053, 20.008], [0.202, 0.633, 21.909], [6.921, 7.632, 23.279], [5.769, 2.383, 23.718], [4.33, 2.381, 22.199], [2.961, 9.374, 23.661], [6.273, 6.808, 16.862], [0.517, 5.883, 23.724], [5.813, 5.294, 12.67], [5.77, 5.886, 23.718], [4.488, 0.11, 18.001], [6.071, 4.011, 18.004], [6.921, 4.133, 23.284], [2.96, 5.877, 23.672], [4.102, 9.33, 20.132], [0.203, 4.131, 21.912], [9.586, 2.383, 22.191], [2.869, 7.758, 19.648], [2.924, 0.631, 21.713], [5.45, 4.131, 21.902], [2.961, 2.373, 23.677], [4.461, 3.062, 13.498], [9.588, 5.883, 22.187], [0.769, 3.431, 18.369], [0.518, 2.38, 23.728], [10.135, 0.623, 18.266], [8.725, 4.421, 17.79], [5.711, 4.732, 15.078], [2.052, 1.215, 17.836], [5.518, 1.985, 18.33], [8.309, 7.595, 19.571], [10.377, 9.176, 15.636], [7.074, 0.944, 15.484], [5.451, 7.629, 21.893], [4.332, 5.879, 22.198], [2.927, 7.619, 21.713], [8.208, 2.386, 23.656], [5.092, 5.834, 18.353], [6.267, 1.479, 13.686], [3.656, 5.218, 17.036], [1.669, 7.628, 23.298], [1.668, 4.128, 23.304], [8.177, 4.133, 21.699], [1.567, 7.074, 18.259], [0.453, 9.072, 17.638], [8.177, 0.637, 21.699], [6.918, 0.633, 23.282], [9.452, 5.763, 20.012], [8.428, 0.756, 19.502], [8.208, 9.383, 23.649], [7.899, 4.122, 19.643], [9.334, 2.45, 20.06], [7.318, 4.645, 16.387], [2.925, 4.12, 21.72], [0.518, 9.38, 23.725], [4.334, 9.379, 22.19], [6.916, 2.279, 19.753], [1.67, 0.629, 23.3], [6.986, 8.988, 18.918], [0.205, 7.633, 21.904], [3.029, 0.44, 19.556], [5.77, 9.383, 23.712], [8.209, 5.887, 23.651], [6.889, 5.978, 19.516], [8.179, 7.631, 21.697], [9.248, 9.408, 20.095], [4.055, 7.324, 14.554], [5.448, 0.633, 21.897], [10.043, 5.381, 14.391], [5.714, 8.907, 17.476], [3.276, 0.464, 16.071], [3.926, 8.67, 12.889], [3.975, 1.523, 11.225], [0.85, 5.958, 15.761], [7.226, 0.944, 17.61], [4.878, 2.108, 16.339], [5.851, 9.802, 15.719], [7.54, 3.014, 15.244], [4.156, 7.72, 17.986], [6.082, 6.724, 14.244], [2.246, 9.14, 16.598], [6.3, 3.446, 13.629], [2.701, 7.052, 16.253], [1.615, 9.431, 19.372], [7.893, 9.814, 11.853], [4.56, 1.204, 12.891], [2.934, 8.045, 11.248], [3.823, 3.736, 15.518], [0.145, 5.442, 18.135], [8.274, 5.84, 15.129], [4.163, 2.111, 19.829]]}, "structure_after_r2SCAN": {"cell_angstrom": [10.5, 10.5, 29.0], "elements": "O O O O O Si Si O Si Si Si O Si Si O O O Si O Si Si O O Si Si Si O O O O O Si O O O O O O O O Si O O O Si O O O O O O O O Si O O O Si Si O Si Si Si O Si O Si O O O O O Hf O O O Hf O Hf O O O O O O O Hf O O O Hf Hf O O O O Hf O O O O O O Hf Hf O Hf O Hf O O Hf O O Hf Hf O O Hf O Hf O Hf O Hf O Hf O O Hf O Hf O O Hf O O O O O O O Hf Hf Lu Lu O O O O O O O Lu O Ti Lu O O Ti O Lu Lu O O", "tags": "101011000000111100101101001100010011001110100001010111001011010010110110211222221212112212212221212111111112222111222112211211122212121221211211111111111111111111111", "positions_angstrom": [[9.132, 7.76, 10.642], [6.463, 9.793, 5.272], [9.216, 5.949, 12.565], [7.145, 3.904, 5.653], [7.171, 3.391, 11.812], [9.317, 0.899, 9.07], [5.062, 9.721, 6.11], [4.737, 3.018, 6.196], [2.286, 0.317, 6.19], [1.471, 7.931, 7.458], [6.609, 5.971, 8.545], [3.157, 4.156, 7.926], [1.961, 7.139, 10.321], [9.69, 6.295, 11.074], [1.334, 7.99, 9.082], [2.266, 2.202, 15.072], [5.326, 6.929, 8.171], [5.747, 4.28, 6.388], [4.995, 3.834, 10.462], [3.699, 2.698, 7.386], [9.363, 9.253, 11.276], [0.489, 0.72, 13.909], [3.79, 0.089, 5.554], [0.69, 2.112, 14.695], [8.681, 3.822, 6.221], [6.807, 9.943, 8.539], [9.887, 10.236, 10.084], [3.522, -0.036, 13.775], [4.597, 8.189, 6.0], [6.177, 4.528, 7.938], [0.676, 4.201, 8.565], [4.032, 2.603, 10.072], [8.748, 3.639, 7.84], [8.982, 10.395, 5.333], [0.782, 6.49, 11.243], [6.766, 5.736, 10.145], [1.889, 9.407, 6.901], [8.011, 6.479, 7.824], [9.688, 2.323, 9.777], [7.675, 0.749, 9.003], [2.164, 4.398, 9.144], [4.516, 2.015, 8.604], [10.42, 1.977, 16.112], [9.978, 0.842, 7.549], [9.97, 1.032, 5.933], [5.452, 10.163, 7.649], [8.366, 7.775, 5.51], [2.499, 3.177, 10.142], [2.732, 6.909, 7.206], [10.197, 9.142, 12.689], [0.962, 0.732, 5.325], [0.122, 3.423, 13.933], [8.542, -0.087, 14.456], [10.048, 9.908, 14.154], [9.45, 2.54, 5.574], [2.49, 1.681, 7.063], [6.147, 7.857, 12.398], [7.912, 9.303, 5.851], [6.514, 9.126, 11.439], [6.464, 8.993, 9.812], [9.066, 6.73, 6.565], [6.228, 4.588, 11.165], [4.341, 6.862, 6.861], [4.889, 5.607, 5.956], [0.586, 1.777, 17.594], [9.337, 5.275, 5.883], [9.715, 3.803, 9.118], [5.292, 10.057, 11.909], [0.046, 7.358, 6.895], [2.644, 5.797, 9.745], [9.336, 5.029, 10.115], [7.828, 9.237, 7.485], [9.639, 9.156, 21.963], [9.585, 7.404, 17.756], [4.07, 5.846, 19.79], [0.252, 0.406, 21.684], [6.97, 7.405, 23.054], [5.819, 2.156, 23.493], [4.38, 2.154, 21.974], [3.011, 9.147, 23.436], [6.333, 6.659, 16.676], [0.567, 5.656, 23.499], [5.862, 5.201, 12.619], [5.82, 5.659, 23.493], [4.509, -0.082, 17.794], [6.122, 3.799, 17.824], [6.971, 3.906, 23.059], [3.01, 5.65, 23.447], [4.151, 9.121, 19.911], [0.252, 3.904, 21.687], [9.636, 2.156, 21.966], [2.915, 7.553, 19.441], [2.974, 0.404, 21.488], [5.5, 3.904, 21.678], [3.011, 2.146, 23.452], [4.502, 2.943, 13.341], [9.638, 5.656, 21.962], [0.835, 3.233, 18.194], [0.567, 2.153, 23.503], [10.162, 0.425, 18.046], [8.794, 4.17, 17.613], [5.78, 4.558, 14.956], [2.064, 1.019, 17.639], [5.557, 1.782, 18.146], [8.354, 7.377, 19.341], [10.413, 9.058, 15.474], [7.062, 0.752, 15.297], [5.501, 7.402, 21.668], [4.382, 5.652, 21.973], [2.977, 7.392, 21.488], [8.258, 2.159, 23.431], [5.15, 5.647, 18.144], [6.28, 1.34, 13.517], [3.701, 5.04, 16.852], [1.719, 7.401, 23.073], [1.718, 3.901, 23.079], [8.227, 3.906, 21.474], [1.597, 6.88, 18.071], [0.474, 8.872, 17.464], [8.227, 0.41, 21.474], [6.968, 0.406, 23.057], [9.509, 5.552, 19.795], [8.462, 0.518, 19.28], [8.258, 9.156, 23.424], [7.932, 3.885, 19.442], [9.377, 2.214, 19.832], [7.394, 4.408, 16.223], [2.975, 3.893, 21.495], [0.568, 9.153, 23.5], [4.384, 9.152, 21.965], [6.954, 2.049, 19.555], [1.72, 0.402, 23.075], [7.039, 8.786, 18.708], [0.255, 7.406, 21.679], [3.06, 0.229, 19.352], [5.82, 9.156, 23.487], [8.259, 5.66, 23.426], [6.948, 5.763, 19.295], [8.229, 7.404, 21.472], [9.32, 9.178, 19.857], [4.142, 7.158, 14.458], [5.498, 0.406, 21.672], [10.085, 5.282, 14.188], [5.749, 8.726, 17.28], [3.272, 0.289, 15.906], [4.004, 8.549, 12.843], [3.923, 1.422, 11.128], [0.912, 5.813, 15.545], [7.24, 0.711, 17.408], [4.931, 1.903, 16.136], [5.887, 9.572, 15.496], [7.597, 2.817, 15.058], [4.2, 7.529, 17.792], [6.193, 6.607, 14.195], [2.274, 8.952, 16.418], [6.361, 3.296, 13.484], [2.752, 6.876, 16.078], [1.662, 9.231, 19.177], [7.927, 9.804, 11.774], [4.545, 1.089, 12.765], [2.907, 7.99, 11.252], [3.878, 3.559, 15.347], [0.193, 5.231, 17.929], [8.366, 5.651, 15.04], [4.205, 1.898, 19.629]]}, "run_times": ["melt and quench of 2 cells with the learned potential PET-MAD, 64 runs (165 atoms): 2,186 to 5,502 s each on 4 vCPUs (AMD EPYC, Intel Xeon).", "r²SCAN relaxation, 128 runs (165 atoms): 105 to 862 s each on 16 vCPUs (AMD EPYC, Intel Xeon).", "HSE06 single point, 4 runs (165 atoms): 472 to 562 s each on 16 vCPUs (AMD EPYC)."]}